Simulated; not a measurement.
{"formula": "Ba11Sb10", "space_group": "Immm", "property": "orbital make-up of the electronic states", "method": {"name": "r²SCAN+rVV10, with Löwdin's projections of the states", "program": "our DFT code", "known_error": "In our tests on 61 crystals, our DFT code and VASP agreed within 0.05 eV on a centre and 1 point on a share nine times in ten, but another choice of orbitals often changes a share by 10 to 60% of itself, and typically moves a centre by 0.1 eV, or by 0.3 for an early metal's d and 0.7 for a metal's p."}, "notes": ["Our DFT code projects the states on free atoms' orbitals, made orthogonal by Löwdin's method, and our own script averages over energy, so counts and shares are approximate.", "A shell's centre is the mean energy of the middle 80% of its filled states, over all its element's atoms, and its marks are the means around their 10% and 90% points. Its count includes its share of the bonds, so a formally empty shell has one too.", "Energies are from the Fermi level, and states are counted down to −17 eV. A shell may have gaps between its marks, so its centre is a mean and needn't be a level. Weight in a distant band can pull a mark far out, and the centre too.", "Densities of states are of both spins, and are converged to about 5%, except beside narrow peaks and in dips. Those at the Fermi level are averaged over about 0.1 eV, so beside a steep edge they take in its tail.", "The rest of the states lies in shells that aren't named, such as most elements' outer s, or in no orbital, as between the atoms. Most metals' empty p shells aren't projected on, so their neighbours' counts and shares take in part of that weight.", "The empty d shell of Ba is projected on for the shares, and not for the counts.", "The d shell of Ba is wide enough to take in part of the neighbours' states, so its weight at the Fermi level can be too high.", "These states are calculated without spin–orbit coupling, which would split Ba 5p and Sb 5p."], "caution": "The crystal's structure or ground state is in some doubt; see the notes after the results.", "structure": {"cell": {"a": 12.705, "b": 13.221, "c": 19.621}, "sites": [["Ba", "4i", 0, 0, 0.3513], ["Ba", "8l", 0, 0.2523, 0.1863], ["Ba", "8l", 0, 0.3225, 0.3892], ["Ba", "8m", 0.2499, 0, 0.196], ["Ba", "8m", 0.3269, 0, 0.4009], ["Ba", "8n", 0.1745, 0.1642, 0], ["Sb", "4e", 0.3861, 0, 0], ["Sb", "4g", 0, 0.348, 0], ["Sb", "4i", 0, 0, 0.1142], ["Sb", "4j", 0.5, 0, 0.2557], ["Sb", "8n", 0.3908, 0.3696, 0], ["Sb", "16o", 0.2142, 0.2111, 0.3152]], "relaxed_in": "r²SCAN+rVV10", "starting_structure": "a measured one from the Crystallography Open Database"}, "values": {"filled_shells": {"Ba 5p": {"electrons_per_atom": 6.0, "centre_eV": -14.02, "lower_mark_eV": -14.4, "upper_mark_eV": -13.7}, "Sb 5s": {"electrons_per_atom": 1.8, "centre_eV": -8.67, "lower_mark_eV": -10.4, "upper_mark_eV": -7.2}, "Sb 5p": {"electrons_per_atom": 4.5, "centre_eV": -1.87, "lower_mark_eV": -4.0, "upper_mark_eV": -0.9}}, "states_at_the_fermi_level_per_eV_per_atom": 0.027, "mean_states_per_eV_per_atom_in_ranges_from_the_fermi_level": {"−1.5 to 0 eV": 0.68, "−0.3 to 0 eV": 0.022, "0 to 0.3 eV": 0.12, "0 to 1.5 eV": 0.45}, "shares_at_the_fermi_level_percent": {"Sb 5p": 51, "Ba 5d": 44, "Sb 5s": 2, "the rest": 4}, "states_at_the_fermi_level_per_eV_per_atom_of_its_element": {"Ba 5d": 0.023, "Sb 5s": 0.001, "Sb 5p": 0.029}}, "ground_state": {"method": "r²SCAN+rVV10", "program": "our DFT code", "energy_above_hull_meV_per_atom": 0, "magnetic_order": "none"}, "notes_on_the_results": {"notes": ["Within 1.5 eV of the Fermi level the density of states, per eV and atom and averaged over about 0.1 eV, is highest (1.44) at −1.40 eV. It stays above half of that from −2.33 to −0.73 eV, which reaches beyond those 1.5 eV. Within 1.5 eV of the Fermi level it is lowest (0.022) at −0.15 eV.", "The remaining notes are on the crystal's structure and ground state.", "The ground state's bands, in r²SCAN+rVV10, touch or overlap only slightly, and that functional can close a real gap."]}, "run_times": {"this_property": ["Our DFT code, r²SCAN+rVV10 single point with density of states, 2 runs (42 atoms, 3×3×3 k-mesh, 7×7×7 k-mesh for the density of states): 7.9 to 8.6 min each on 16 vCPUs (AMD EPYC).", "Of these, the runs added for the analysis of the shells (methods run: r²SCAN+rVV10) used 2.3 vCPU-hours.", "Of these, the runs added for the analysis of the Fermi level (methods run: r²SCAN+rVV10) used 2.1 vCPU-hours.", "A calculation may also rest on runs that weren't added for it."]}}